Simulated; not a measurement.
{"formula": "ErVO4", "space_group": "I4_1/amd", "property": "relaxed structure and ground state", "method": {"name": "optB88-vdW", "program": "VASP 6.6.1", "in_general": "The crystal is relaxed with density functional theory in VASP, a plane-wave PAW code, using optB88-vdW, a nonlocal van der Waals functional, with spin. DFT starts from a learned potential's guess (PET-MAD or PET-OMat) where that lies near the starting structure, and from the starting structure too where the guess goes far. A few collinear magnetic orders are tried wherever a moment survives, and the relaxation keeps the starting symmetry unless such an order lowers it. All this is at 0 K, for perfectly ordered crystals, without zero-point energy, spin–orbit coupling or a Hubbard U. VASP gives the energies, forces and stresses, and our own optimiser moves the atoms and the cell, with the stress corrected for the finite cutoff.", "caveats": ["Holding 4f in the core can leave false steps in formation energy against La and Lu, which keep it in the valence. We haven't measured them in optB88-vdW. A frozen 4f shell overstates the lanthanides' contraction. In our r²SCAN tests against measured cells, insulators' volumes were typically 2% too large with Pr or Nd and 1 to 2% too small with Dy to Tm, against 0.5% too large with Y, La or Lu.", "Our PAW files hold the 4f electrons of Er in the core, as those of a trivalent ion, so its 4f moments and levels are left out unless a method treats that shell by name."]}, "notes": ["Er is calculated as trivalent, with its 4f electrons held in the core, so their moment and levels are left out.", "Holding 4f in the core can leave false steps in formation energy against La and Lu, which keep it in the valence. We haven't measured them in optB88-vdW. A frozen 4f shell overstates the lanthanides' contraction. In our r²SCAN tests against measured cells, insulators' volumes were typically 2% too large with Pr or Nd and 1 to 2% too small with Dy to Tm, against 0.5% too large with Y, La or Lu."], "values": {"volume_Å3_per_atom": 13.15, "density_g_per_cm3": 5.94, "formation_energy_eV_per_atom": -3.309, "band_gap_eV": 2.87, "least_direct_gap_eV": 2.87, "magnetic_order_without_4f_moments": "none"}, "structure": {"origin_choice": 2, "cell": {"a": 7.095, "c": 6.269}, "sites": [["Er", "4a", 0, 0.75, 0.125], ["V", "4b", 0, 0.25, 0.375], ["O", "16h", 0, 0.0641, 0.1996]], "relaxed_in": "optB88-vdW", "starting_structure": "a measured one from the Crystallography Open Database", "before_relaxation": {"space_group": "I4_1/amd", "origin_choice": 2, "cell": {"a": 7.098, "c": 6.272}, "sites": [["Er", "4a", 0, 0.75, 0.125], ["V", "4b", 0, 0.25, 0.375], ["O", "16h", 0, 0.063, 0.2]]}}, "measured": ["Measured at an unlisted temperature: a = 7.098 Å and c = 6.272 Å (Baglio and Sovers, Journal of Solid State Chemistry 3, 458, 1971; COD 1527109). The relaxed volume is 0.1% smaller. In the measured cell, the relaxed fractional coordinates put every atom within 0.01 Å of its measured place."], "notes_on_the_results": {"notes": ["Relaxed ErVO₄: space group I4_1/amd, 12 atoms in the primitive cell, 13.15 Å³ per atom, 5.94 g/cm³", "Neighbours: Er has 8 O (4 at 2.28 and 4 at 2.43 Å) [distorted ErO₈ triangular dodecahedron]. V has 4 O at 1.72 Å [VO₄ tetrahedron, angles 100 to 114°]. O has 1 V at 1.72 Å and 2 Er at 2.28 and 2.43 Å. The shortest Er–V distance is 3.13 Å, Er–Er 3.88 Å and V–V 3.88 Å.", "Formation energy: −3.309 eV per atom, from hcp Er (space group P6_3/mmc), bcc V (space group Im-3m) and O₂ molecules.", "Magnetism: no moments survive from a start with parallel spins. Er's 4f moment is left out, since its 4f electrons are held in the core.", "Band gap (optB88-vdW): 2.87 eV, direct, at Γ."]}, "run_times": {"this_calculation": ["The learned potential PET-OMat, first guess at the structure, which DFT may not use (12 atoms): 9 s on 4 vCPUs (AMD EPYC).", "VASP, optB88-vdW single point, 2 runs (12 atoms): 51 s (3×3×3 k-mesh, spin-polarised, light settings) and 74 s (5×5×5 k-mesh) on 16 vCPUs.", "The learned potential PET-OMat, finite-difference Hessian to precondition DFT's relaxation (12 atoms): 11 s on 4 vCPUs (AMD EPYC).", "VASP, optB88-vdW relaxation (12 atoms, 3×3×3 k-mesh, 3 steps): 1.7 min on 16 vCPUs (AMD EPYC).", "VASP, optB88-vdW single point with band energies (12 atoms, 4×4×4 k-mesh, bands at 79 k-points): 1.8 min on 16 vCPUs (AMD EPYC).", "Together these used 91 vCPU-minutes."]}}